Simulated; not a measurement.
{"formula": "EuIn2As2", "space_group": "P6_3/mmc", "property": "relaxed structure and ground state", "method": {"name": "revPBE+D3", "program": "dft", "in_general": "The crystal is relaxed with density functional theory in a plane-wave PAW code, using revPBE+D3, with spin. That is revPBE, a GGA functional, with the D3(BJ) correction for dispersion forces. DFT starts from a learned potential's guess (PET-MAD or PET-OMat) where that lies near the starting structure, and from the starting structure too where the guess goes far. A few collinear magnetic orders are tried wherever a moment survives, and the relaxation keeps the starting symmetry unless such an order lowers it. All this is at 0 K, for perfectly ordered crystals, without zero-point energy, spin–orbit coupling or a Hubbard U."}, "notes": ["Eu's 4f electrons are in the valence. Functionals often place such levels poorly, and we haven't tested revPBE+D3 on them."], "caution": "Some of these results are doubtful; see the notes after them.", "structure": {"cell": {"a": 4.205, "c": 17.629}, "sites": [["Eu", "2a", 0, 0, 0], ["In", "4f", "1/3", "2/3", 0.1713], ["As", "4f", "1/3", "2/3", 0.6033]], "relaxed_in": "revPBE+D3", "starting_structure": "a measured one from the Crystallography Open Database", "before_relaxation": {"space_group": "P6_3/mmc", "cell": {"a": 4.207, "c": 17.889}, "sites": [["Eu", "2a", 0, 0, 0], ["In", "4f", "1/3", "2/3", 0.1727], ["As", "4f", "1/3", "2/3", 0.6075]]}}, "values": {"volume_Å3_per_atom": 27.0, "density_g_per_cm3": 6.54, "formation_energy_eV_per_atom": -0.579, "band_gap_eV": 0.0, "magnetic_order": "ferromagnetic", "net_spin_moment_μB_per_formula_unit": 7.0, "largest_atomic_spin_moment_μB": 6.79}, "measured": ["Measured at 90 K: a = 4.207 Å and c = 17.889 Å (Goforth et al., Inorganic Chemistry, 2008; COD 4306483). The relaxed volume is 1.6% smaller. In the measured cell, the relaxed fractional coordinates put every atom within 0.08 Å of its measured place."], "notes_on_the_results": {"notes": ["Relaxed EuIn₂As₂: space group P6_3/mmc, 10 atoms in the primitive cell, 27.00 Å³ per atom, 6.54 g/cm³", "Neighbours: Eu has 6 As at 3.03 Å [EuAs₆ octahedron]. In has 3 As at 2.71 Å and 1 In at 2.77 Å [InAs₃, with angles of 102°]. As has 3 In at 2.71 Å and 3 Eu at 3.03 Å. The shortest Eu–In distance is 3.88 Å.", "Formation energy: −0.579 eV per atom, from bcc Eu (space group Im-3m, antiferromagnetic in revPBE+D3), fcc In (space group Fm-3m, not its usual form) and grey As (space group R-3m).", "Magnetism: undecided, since the lowest states are too close to rank with confidence. One has opposed spins and no net moment, and the results here are for another, which is ferromagnetic, with a net moment of 7.00 μB per formula unit (μ₀M = 0.604 T). The moments within atomic spheres, whose radii are about 0.4 of each atom's shortest bond and so grow with it, are Eu 6.79 μB.", "This is the lowest state found from eight collinear starts. On the structure relaxed from parallel spins, rougher runs with fewer k-points give the states these energies in meV per Eu, by the share of Eu–Eu pairs that are opposed: parallel, 0; none at 4.21 Å and half at 8.81 Å, +2.7; none at 4.21 Å and all at 8.81 Å, +3.7; 1/3 at 4.21 Å and none at 8.81 Å, +10.2. With the full k-points, and relaxed only where that promised a gain, the best other state of short period lies 2.8 meV per Eu higher. An order that turns over less often, as with two layers up and two down, or unevenly, as with one spin in four, lies closer to parallel spins, at +1.9 meV per Eu with the full k-points, but isn't counted as the best other state. The list leaves out further states, from +14.3 up.", "Band gap (revPBE+D3): none, as the valence and conduction bands overlap, by at least 0.58 eV. The density of states at the Fermi level, averaged over about 0.1 eV, is 0.08 per eV per atom. Its spin polarisation is 92%, in favour of the majority spin."]}, "run_times": {"this_calculation": ["revPBE+D3 single point, 8 runs (spin-polarised): from 17 s (10 atoms, 54 k-points) to 1.8 min (10 atoms, 576 k-points) on 4 vCPUs (Intel Xeon), summing to 7.1 min.", "revPBE+D3 single point, 7 runs (spin-polarised): from 9 s (10 atoms, 576 k-points) to 83 s (40 atoms, 72 k-points, light settings) on 16 vCPUs, summing to 4.1 min.", "revPBE+D3 relaxation (10 atoms, 243 k-points, spin-polarised, 6 steps): 38 s on 16 vCPUs (Intel Xeon).", "revPBE+D3 single point with band energies, 2 runs (10 atoms, 576 k-points, spin-polarised): 18 s (bands at 245 k-points) and 40 s (bands at 96 k-points) on 16 vCPUs.", "revPBE+D3 single point with band energies (10 atoms, 576 k-points, bands at 11 k-points, spin-polarised): 1.9 min on 4 vCPUs (Intel Xeon).", "s-dftd3, D3 dispersion energies at several volumes (10 atoms): 1 s on 4 vCPUs (Intel Xeon).", "Together these used 2.1 vCPU-hours."]}}